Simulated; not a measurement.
{"formula": "Rb2LaYTe4", "space_group": "P2/m", "property": "refractive index and optical absorption", "method": {"name": "r²SCAN with spin–orbit coupling, by independent particles, with the shift that would give HSE06's gap without the coupling, and without excitons, local fields or phonons", "program": "dft", "known_error": "In our tests it missed 15 measured gaps of compounds of Tl, Pb or Bi by 0.4 eV on average, mostly too low, and eight refractive indices were 4% too high."}, "notes": ["Each transition is smeared by 0.1 eV, which limits how well an onset is placed.", "r²SCAN misplaces the f levels of La, so the transitions from or to them are unreliable.", "The onsets share the error of HSE06's gap. In our tests on 150 semiconductors to which it gave 1 to 4 eV, HSE06 missed the measured gap by 0.3 eV on average, and was up to about 1 eV too narrow in ionic ones.", "The remaining notes are on the crystal's structure and ground state.", "The gap in r²SCAN+rVV10 is typically 20 to 30% too narrow, by our tests.", "With spin–orbit coupling a gap in r²SCAN+rVV10 is usually too narrow, so it needn't be nearer the real one than the gap without."], "caution": "Some of these results are doubtful; see the notes after them.", "values": {"refractive_index_at_long_wavelengths": 2.44, "electronic_permittivity": 5.95, "refractive_index_at_589_nm": 2.76, "refractive_index_at_589_nm_by_polarisation": {"perpendicular to the ab plane": 2.57, "along b": 2.85, "along a": 2.86}, "birefringence_at_long_wavelengths": 0.154, "birefringence_at_589_nm": 0.293, "abbe_number": null, "onset_of_direct_absorption_at_1_per_μm_eV": 2.48, "onset_above_band_gap_eV": 0.66, "onset_of_direct_absorption_at_10_per_μm_eV": 2.7, "direct_absorption_at_589_nm_per_μm": 0.014, "efficiency_of_an_ideal_solar_cell_0.5_μm_thick_by_direct_absorption_percent": 9.6}, "structure": {"cell": {"a": 7.973, "b": 4.599, "c": 8.839, "beta": 107.45}, "sites": [["Rb", "1a", 0, 0, 0], ["Rb", "1e", 0.5, 0.5, 0], ["La", "1f", 0, 0.5, 0.5], ["Y", "1g", 0.5, 0, 0.5], ["Te", "2m", 0.2464, 0, 0.7082], ["Te", "2n", 0.2752, 0.5, 0.2964]], "relaxed_in": "r²SCAN+rVV10", "starting_structure": "a calculated one from the Alexandria database"}, "ground_state": {"method": "r²SCAN+rVV10", "program": "dft", "energy_above_hull_meV_per_atom": 7, "magnetic_order": "none"}, "notes_on_the_results": {"notes": ["Every transition is moved up by 0.29 eV, which without the coupling would make the least direct gap 2.10 eV, as in HSE06. The coupling narrows r²SCAN's least direct gap by 0.26 eV, to 1.54 eV, which the shift makes 1.84 eV. It narrows r²SCAN's band gap by 0.26 eV, and the same change turns the 2.08 eV in HSE06 into 1.82 eV.", "Direct absorption that is under 1 per μm, but can still matter in a thick piece, begins at the least direct gap of 1.84 eV. The absorption at 589 nm is rough: near that height above the edge, a sum on this k-mesh without the coupling is up to 40% off the converged absorption. The absorption that is given below without the coupling is the converged one.", "The polarisations' onsets lie close together: their spread, from where one reaches 1 per μm to where all do, is 0.06 eV.", "Up to 9 eV, the mean ε₂, smoothed by 0.1 eV, has peaks of 6.7 at 3.1 eV and 7.5 at 5.5 eV.", "Light of 589 nm lies above the direct gap, so the index there is the real part of a complex one, which we haven't tested and which can change fast with the wavelength. The mean index rises by 0.5356 from 656 to 486 nm, for an Abbe number of 3.3, which doesn't count, since the crystal absorbs at or near those wavelengths.", "Sunlight (AM1.5G) offers 19.1 mA/cm² above the band gap of 1.82 eV, of which a film 500 nm thick on a mirror, with no reflection at its front, absorbs 7.0. With only the radiative loss of a perfect absorber with that gap, a film's efficiency would be 9.6%.", "Without the coupling, by the same functional and shift, absorption would reach 1 per μm at 2.65 eV, which is 0.57 eV above its band gap of 2.08 eV; the spread between polarisations would be 0.11 eV; at 589 nm the absorption would be under 0.01 per μm and the index 2.72; a film's efficiency would be 7.9%."]}, "run_times": {"this_property": ["r²SCAN single point, 2 runs (8 atoms): 9 s (32 k-points) and 24 s (140 k-points) on 4 vCPUs (Intel Xeon).", "r²SCAN single point with band energies (8 atoms, 32 k-points, bands at 88 k-points): 6 s on 16 vCPUs (AMD EPYC).", "r²SCAN single point with band energies (8 atoms, 32 k-points, bands at 19 k-points): 14 s on 4 vCPUs (Intel Xeon).", "HSE06 single point with band energies (8 atoms, 45 k-points, bands at 5 k-points): 12 s on 16 vCPUs (AMD EPYC).", "r²SCAN+SOC single point with band energies (8 atoms, 32 k-points, with a search for the band edges over many further k-points): 13 s on 16 vCPUs (Intel Xeon).", "r²SCAN+SOC single point with independent-particle optics (8 atoms, 48 k-points, 1,296-point k-mesh for the optics, 244 bands): 4.4 min on 16 vCPUs (AMD EPYC).", "r²SCAN single point with independent-particle optics (8 atoms, 48 k-points, 1,296-point k-mesh for the optics, 122 bands): 36 s on 16 vCPUs (AMD EPYC).", "r²SCAN single point with independent-particle optics (8 atoms, 54 k-points, 122 bands, k·p interpolation between the k-points): 2.1 min on 4 vCPUs (Intel Xeon).", "Together these used 1.7 vCPU-hours."]}}